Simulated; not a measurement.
{"formula": "Co2ZnB", "space_group": "C2/m", "property": "electric field gradients and quadrupole couplings", "method": {"name": "r²SCAN", "program": "dft", "known_error": "In our tests on 74 crystals, none a known magnet or with a U, 83 quadrupole couplings lay typically 10% from the measured ones, but small ones can be far off, and in four salts with nearly degenerate d orbitals Fe's Mössbauer splittings were mostly 1.6 to 3 times too large."}, "notes": ["The gradients are for atoms at rest. Vzz is the tensor's principal value of largest size. A coupling is the size of eQVzz/h, for the isotope's tabulated quadrupole moment Q (Stone, IAEA, INDC(NDS)-0833, 2021). A site's number counts its element's sites in the structure's order.", "The gradients are those of the magnetic state, whose order, uneven filling of the orbitals or slight distortion can give a site a gradient or an asymmetry that the structure's symmetry forbids. Where it makes a site's atoms differ, the largest is given. An NQR line leaves out the hyperfine field of that order, which would split it.", "The remaining notes are on the crystal's structure and ground state.", "r²SCAN puts the magnetic metals Cr, Fe and Co too low in energy beside many of their compounds, so one that has been made can seem unstable, most of all where that element is among its competing phases.", "r²SCAN can give a metal moments that are too large, or that the real one lacks, and can choose the wrong order."], "caution": "Some of these results are doubtful; see the notes after them.", "structure": {"cell": {"a": 9.645, "b": 2.762, "c": 5.961, "beta": 94.83}, "sites": [["Co", "4i", 0.0437, 0, 0.3077], ["Co", "4i", 0.2297, 0, 0.6593], ["Zn", "4i", 0.3711, 0, 0.0311], ["B", "4i", 0.4107, 0, 0.4404]], "relaxed_in": "r²SCAN", "starting_structure": "a calculated one from the Alexandria database"}, "values": {"sites": {"Co1": {"Vzz_1e21_V_per_m2": -0.98, "asymmetry": 0.57, "isotope": "59Co", "quadrupole_coupling_size_MHz": 9.91, "highest_NQR_line_MHz": 2.05}, "Co2": {"Vzz_1e21_V_per_m2": -1.32, "asymmetry": 0.53, "isotope": "59Co", "quadrupole_coupling_size_MHz": 13.4, "highest_NQR_line_MHz": 2.8}, "Zn": {"Vzz_1e21_V_per_m2": -3.72, "asymmetry": 0.19, "isotope": "67Zn", "quadrupole_coupling_size_MHz": 11.0, "highest_NQR_line_MHz": 3.27}, "B": {"Vzz_1e21_V_per_m2": 0.37, "asymmetry": 0.13, "Vzz_axis": "at 81° to its shortest bond (to B)", "isotope": "11B", "quadrupole_coupling_size_MHz": 0.361, "highest_NQR_line_MHz": 0.181}}}, "ground_state": {"method": "r²SCAN", "program": "dft", "energy_above_hull_meV_per_atom": 42, "magnetic_order": "antiferromagnetic"}, "notes_on_the_results": {"notes": ["By Löwdin's projections, B's p orbital along the axis of Vzz holds 1.02 electrons, and the two across it 0.96 each on average. These counts move charge from anions to cations, so they compare only between sites with like neighbours, and to about 0.03 electron. In our tests an imbalance of under 0.2 electron followed the gradient poorly.", "At Co1, Co2 and Zn, a coarser mesh of k-points may change the gradient by up to a quarter, or by 0.04 × 10²¹ V/m² where it is small."]}, "run_times": {"this_property": ["r²SCAN single point with electric field gradients, 2 runs (16 atoms, spin-polarised): 75 s (576 k-points) and 2.6 min (1,200 k-points) on 16 vCPUs (AMD EPYC).", "r²SCAN single point (16 atoms, 576 k-points, spin-polarised): 2.0 min on 16 vCPUs (AMD EPYC).", "Together these used 94 vCPU-minutes."]}}